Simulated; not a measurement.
{"formula": "Zr3O3N2", "space_group": "Cm", "property": "point defect", "of": {"defect": "interstitial H"}, "method": {"name": "HSE06 supercell at one k-point, with the atoms held where r²SCAN left them after a search in PBEsol, and corrected for its size", "program": "VASP 6.6.1, with our DFT code for the band gap and the permittivities, and pydefect 0.10.1 for the correction", "known_error": "Hydrogen's levels were 0.09 eV from measured ones on average in eight semiconductors, though in wide gaps it came out deep where a shallow state is also seen."}, "notes": ["Charges from +1 to −1 were calculated, in a supercell of 80 atoms whose images lie 10.6 Å apart. There, at one mean-value k-point, away from Γ, VASP relaxed twelve defect structures with PBEsol, and then, with r²SCAN, the best at each charge that the defect held. A relaxation stops, often at its first step in the second functional, once it is predicted to gain under 4 meV more in the first or 8 meV in the second, and that gain is counted. One that runs out of steps may have up to 50 meV left. The size correction (after Kumagai and Oba) uses a static permittivity of 13 to 25 by axis.", "Only its likeliest places were calculated, so a lower one may have been missed. Only the nearest neighbours are listed, so longer bonds may be left out.", "The remaining notes are on the crystal's structure and ground state.", "The gap in r²SCAN is typically 20 to 30% too narrow, by our tests."], "caution": "Some of these results are doubtful; see the notes after them.", "structure": {"cell": {"a": 10.599, "b": 4.053, "c": 10.655, "beta": 90.39}, "sites": [["Zr", "2a", 0, 0, 0], ["Zr", "2a", 0.0025, 0, 0.3707], ["Zr", "2a", 0.0473, 0, 0.6823], ["Zr", "2a", 0.665, 0, 0.1903], ["Zr", "2a", 0.7147, 0, 0.4939], ["Zr", "2a", 0.7173, 0, 0.8711], ["O", "2a", 0.5504, 0, 0.0058], ["O", "2a", 0.6104, 0, 0.6866], ["O", "2a", 0.8093, 0, 0.046], ["O", "2a", 0.8124, 0, 0.3187], ["O", "2a", 0.8975, 0, 0.8155], ["O", "2a", 0.9018, 0, 0.5503], ["N", "2a", 0.0934, 0, 0.1785], ["N", "2a", 0.1531, 0, 0.8607], ["N", "2a", 0.1578, 0, 0.516], ["N", "2a", 0.5596, 0, 0.3595]], "relaxed_in": "r²SCAN", "starting_structure": "a calculated one from the Materials Project"}, "values": {"host_band_gap_eV": 3.88, "stable_charges": [1, -1], "transition_levels": [{"charges": "+1/-1", "above_valence_band_eV": 2.95, "below_conduction_band_eV": 0.93}]}, "ground_state": {"method": "r²SCAN", "program": "our DFT code", "energy_above_hull_meV_per_atom": 3, "magnetic_order": "none"}, "notes_on_the_results": {"notes": ["VASP then ran HSE06 on two of the defect's structures and on the perfect cell, with the atoms held. Those are the states that were stable in r²SCAN or might become so, and the hybrid hasn't tested any other charge. The valence-band top is the perfect cell's highest level, moved by r²SCAN's step from its k-point to the true top, and the gap of 3.9 eV is HSE06's by our DFT code.", "As the Fermi level rises through the gap, the defect's charge goes from +1 to −1. (+1/−1) lies 2.95 eV above the valence-band top and 0.93 eV below the conduction-band bottom. It takes more than one electron at once (negative U), and there the charge 0 lies 0.90 eV higher by a hydrogen-like estimate.", "Counting from the valence-band top, the study from r²SCAN's energies, in the same gap, has (+1/−1) at 2.83 eV.", "At a charge of +1, it has 1 N at 1.04 Å. At a charge of −1, it has 2 Zr at 2.02 to 2.06 Å, 3 O at 2.32 to 2.35 Å and 1 N at 2.46 Å.", "HSE06 often makes so wide a gap too narrow, by a few tenths of an eV or, in the widest, by over 2 eV, so levels may lie further from one edge or both than is given, and one just inside the true gap may be missed."]}, "run_times": {"this_property": ["Our DFT code, r²SCAN single point (16 atoms, 48 k-points): 8 s on 4 vCPUs (AMD EPYC).", "Our DFT code, HSE06 single point with band energies (16 atoms, 24 k-points, bands at 4 k-points): 72 s on 16 vCPUs (AMD EPYC).", "Our DFT code, r²SCAN single point with band energies (16 atoms, 98 k-points, bands at 4 k-points): 15 s on 4 vCPUs (AMD EPYC).", "Our DFT code, r²SCAN DFPT Γ-point phonons, permittivity and Born charges with their ground state (16 atoms, 48 k-points, further k-points of its own for the field's response): 48 s on 16 vCPUs (AMD EPYC).", "pydefect, finite-size charge corrections, 15 runs: 2 to 3 s each on 4 vCPUs (AMD EPYC), summing to 36 s.", "Its runs, timed or not, include those on the perfect crystal, and the semilocal search for the defect's structures."]}}